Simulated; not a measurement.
{"formula": "TiW3", "space_group": "Immm", "property": "surface energy and work function", "of": {"face": "(0 0 1)", "terminations": ["W, with W at 0.11 Å beneath it as cut", "TiW, with W at 2.20 Å beneath it as cut"]}, "method": {"name": "r²SCAN on a slab", "program": "dft", "known_error": "In our r²SCAN tests, work functions were 0.2 eV too low on average and up to 0.7 (37 faces of 16 crystals), and five elements' mean surface energies within 21% of measurement; compounds' are untested."}, "notes": ["The surface stress is rough: in our test on one face of a metal, it went from 0.8 to 1.9 N/m with the mesh and the thickness.", "The cut breaks 28.5 Ti–W (2.80 to 3.13 Å) and 28.5 W–W (2.71 to 3.21 Å) bonds per nm², for the two new faces together.", "The slab's two sides differ, so its energy and stress are their means, and any pair of numbers is in the order of the terminations.", "The slab is bare and stoichiometric. A learned potential (PET-OMat) chose its cut and starting positions, from which r²SCAN relaxed it, with its middle held. A reconstruction may have been missed, and no other thickness was tried.", "The values leave out spin–orbit coupling."], "values": {"mean_surface_energy_J_per_m2": 3.18, "work_function_eV": [5.0, 4.74], "mean_tensile_surface_stress_averaged_over_directions_N_per_m": 3.9, "outer_atoms_move_out_from_slab_middle_A": [{"W": -0.07}, {"Ti": -0.04, "W": -0.1}]}, "structure": {"cell": {"a": 3.159, "b": 4.448, "c": 9.016}, "sites": [["Ti", "2a", 0, 0, 0], ["W", "2c", 0.5, 0.5, 0], ["W", "4j", 0.5, 0, 0.2562]], "relaxed_in": "r²SCAN", "starting_structure": "a calculated one, made by putting other elements into a structure from the Materials Project or the Crystallography Open Database and relaxing it with the learned potential PET-OMat", "slab": {"atoms": 12, "thickness_A": 13.5, "surface_cell": {"a": 3.16, "b": 4.45, "gamma": 90.0}}}, "ground_state": {"method": "r²SCAN", "program": "dft", "energy_above_hull_meV_per_atom": 23, "magnetic_order": "none"}, "run_times": {"this_property": ["The learned potential PET-OMat, first guess at the structure, which DFT may not use (4 atoms): 6 s on 4 vCPUs (Intel Xeon).", "The learned potential PET-OMat, screening and relaxations of candidate slabs, 3 runs (at most 112 atoms): from 22 s (1 face) to 84 s (13 faces) on 16 vCPUs, summing to 2.2 min.", "r²SCAN relaxation in a fixed cell (28 atoms, 49 k-points, cell with vacuum, 5 steps): 4 s on one H100 GPU.", "r²SCAN relaxation in a fixed cell, 2 runs (cell with vacuum, 5 steps): 29 s (12 atoms, 108 k-points) and 99 s (16 atoms, 84 k-points) on 4 vCPUs.", "r²SCAN single point, 6 runs: from 52 s (12 atoms, 234 k-points, cell with vacuum) to 3.4 min (16 atoms, 198 k-points, cell with vacuum) on 4 vCPUs, summing to 9.2 min.", "Together these used 81 vCPU-minutes and 4 s of an H100.", "These runs were for 3 cuts of its faces together."]}}